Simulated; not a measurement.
{"formula": "Na4Y3CrS8", "space_group": "R-3m", "property": "orbital make-up of the electronic states", "method": {"name": "r²SCAN, with Löwdin's projections of the states", "program": "our DFT code", "known_error": "In our tests on 61 crystals, our DFT code and VASP agreed within 0.05 eV on a centre and 1 point on a share nine times in ten, but another choice of orbitals often changes a share by 10 to 60% of itself, and typically moves a centre by 0.1 eV, or by 0.3 for an early metal's d and 0.7 for a metal's p."}, "notes": ["Our DFT code projects the states on free atoms' orbitals, made orthogonal by Löwdin's method, and our own script averages over energy, so counts and shares are approximate.", "A shell's centre is the mean energy of the middle 80% of its filled states, over all its element's atoms, and its marks are the means around their 10% and 90% points. Its count includes its share of the bonds, so a formally empty shell has one too.", "Energies are from the valence-band top, and states are counted down to −17 eV. A shell may have gaps between its marks, so its centre is a mean and needn't be a level. Weight in a distant band can pull a mark far out, and the centre too.", "The shares of the highest filled and the lowest empty state are means over any states that are degenerate with them. Those within 0.3 eV can differ, since a flatter band nearby can outweigh that state.", "The rest of the states lies in shells that aren't named, such as most elements' outer s, or in no orbital, as between the atoms. Most metals' empty p shells aren't projected on, so their neighbours' counts and shares take in part of that weight.", "The d shell of Y is wide enough to take in part of the neighbours' states, so its weight in the filled states can be too high.", "The remaining notes are on the crystal's structure and ground state.", "r²SCAN can choose the wrong magnetic order, or give one to a crystal that really has none."], "caution": "The crystal's structure or ground state is in some doubt; see the notes after the results.", "structure": {"cell": {"a": 7.757, "c": 19.83}, "sites": [["Na", "3a", 0, 0, 0], ["Na", "9e", 0.5, 0, 0], ["Y", "9d", 0.5, 0, 0.5], ["Cr", "3b", 0, 0, 0.5], ["S", "6c", 0, 0, 0.2438], ["S", "18h", 0.1553, 0.8447, 0.573]], "relaxed_in": "r²SCAN", "starting_structure": "a calculated one from the Alexandria database"}, "values": {"filled_shells": {"Y 4d": {"electrons_per_atom": 1.8, "centre_eV": null, "lower_mark_eV": null, "upper_mark_eV": -1.1}, "Cr 3d": {"electrons_per_atom": 4.6, "centre_eV": -1.69, "lower_mark_eV": -3.5, "upper_mark_eV": -0.4}, "S 3p": {"electrons_per_atom": 4.9, "centre_eV": -1.72, "lower_mark_eV": -3.0, "upper_mark_eV": -0.5}}, "shares_within_0.3_eV_of_the_valence_band_top_percent": {"S 3p": 87, "Cr 3d": 10, "Y 4d": 1, "the rest": 2}, "shares_within_0.3_eV_of_the_conduction_band_bottom_percent": {"Cr 3d": 54, "S 3p": 29, "Y 4d": 6, "the rest": 11}, "shares_of_the_highest_filled_state_percent": {"S 3p": 99, "the rest": 1}, "shares_of_the_lowest_empty_state_percent": {"Cr 3d": 58, "S 3p": 21, "Y 4d": 4, "the rest": 17}}, "ground_state": {"method": "r²SCAN", "program": "our DFT code", "energy_above_hull_meV_per_atom": 49, "magnetic_order": "antiferromagnetic"}, "notes_on_the_results": {"notes": ["Part of Y 4d lies far down, among the s bands, which pull its lower mark down to −11.4 eV, and can pull its centre too, which comes out at −3.14 eV, so neither is given as a value.", "The remaining notes are on the crystal's structure and ground state.", "Without a U, the gap in r²SCAN of a compound with moments on an open d shell can be several times too narrow."]}, "run_times": {"this_property": ["Our DFT code, r²SCAN single point with density of states (32 atoms, 48 k-points, 245-point k-mesh for the density of states, spin-polarised): 4.3 min on 16 vCPUs (Intel Xeon)."]}}